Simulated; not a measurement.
{"kind": "the pinning of a ferroelectric domain wall by a point defect", "material": "HfO₂", "phase": "the polar orthorhombic phase (Pca2₁), with its long axis a, its polar and spacer layers of oxygen stacked along b, and its polar axis c. Its non-polar parent is taken as the cubic fluorite", "condition": "a bulk crystal strained across its polar axis, by +1% in both directions, with c relaxed, as in a film", "wall": "180° wall on (010), with the tetragonal pattern reversed and the polar layers in register, which is locally Pbca", "domains": "B is A under the operation (a,b,−c) about a cation's site of the cubic fluorite. The tetragonal pattern is the oxygen columns' alternating shift along a.", "route": "As the wall moves, the threefold oxygens pass through the cations' plane, into the next tetrahedron along c. A layer that is half switched shears towards the monoclinic phase, and isn't counted as a form of this wall.", "defect": "Al in place of Hf, with a charge of −1", "site": "at (0, 0, 0) of the non-polar parent's cell", "method": "Plane-wave PAW DFT at 0 K, with no applied field and no zero-point energy, in our DFT code, whose builds are named with the runs below. The main method is r²SCAN+rVV10, on whose forces the structures were relaxed. The periodic cell has 168 sites and two walls, and is 35 Å long. Its vectors are held at the clean cell's, midway through a step. The defect repeats every 7.3 Å along the wall, one to 53 Å², and every energy is for that area. A uniform background balances its charge, with no correction. Its images make a charged sheet, whose field can attract a wall that is more polarisable than a domain. One wall was put at 4 places, 5.1 Å apart. At each, the defect began on its own site, wherever the switching had carried that, and its diffusion wasn't searched. Deep in a domain the defect lies 11.4 Å or more from either wall. Each time DFT relaxed it, the learned potential PET-MAD then relaxed 11 shaken copies, and DFT tried the lowest other forms that it found, and those from the wall's other places, if any. PET-MAD also relaxed up to 8 starts each time with one nearby oxygen moved by about 1 Å. DFT tried up to three low forms from those, and any like forms from the other places, short of a hop, which lowered none of the structures. A wall's stated distance leaves out any slide or lean of under a fifth of a step. At its lowest place, the host's moves and any empty site count from a clean cell whose wall lies only about there, which can shift them by 0.1 Å or more. A climbing elastic band joins each place to the next. It began on the clean wall's path, and on another too where PET-MAD found a lower one from other orders of the moving rows. The values in r²SCAN, PBEsol, LDA and HSE06 are single points on the main method's structures, stretched to each one's own lattice, which tend to agree better than separate relaxations would. Our DFT code's energies are on a shifted 2×2×1 k-mesh, at a cutoff of 540 eV (510 in HSE06). Its search for lower electronic states was on for each of those points, which were closed shells, without spin.", "numerical_checks": "For 55 cases in AlN, GaN and ZnO, a cell of 1.5 or 2 times the area, with longer columns, changed 54 bindings by 0.012 eV on average (7% of their mean size, and 0.15 eV at most, though some under 0.04 eV rose by half or more), and one by 0.22 eV, or 46% (GaN's N vacancy with a charge of +3, which took another form in the wider cell). But the barrier through the defect, less the clean wall's, fell in 46 of the 47 that have one, on average by about 100% of its mean size, and in nine enough to change its sign. For three defects in PbTiO₃, at 2.25 times the area, those two changes were 27% and 87%. For six at HfO₂'s Pbca wall, at twice the area, they were 7% and 104%, and for a charged vacancy the second changed sign. At another of HfO₂'s (010) walls three bindings fell by 8 to 38%, most for a charged vacancy that had held the wall partway through a step. So barriers, and such bindings, hold only for the cell that is named. Other walls of fluorites, and the niobates, hadn't been compared so. In 16 cases VASP's bindings on the same structures differed by 4% on average. Three times as many shaken copies changed none of 15 defects in AlN, HfO₂ and PbTiO₃ by over 1 meV, but shakes can miss a lower form altogether. Only fluorites can have had such starts, and the method says if they did. ", "series": ["The 180° wall on (010), with the tetragonal pattern reversed and the polar layers in register, which is locally Pbca, moving so that the threefold oxygens pass through the cations' plane, into the next tetrahedron along c, in HfO₂, a bulk crystal strained across its polar axis, by +1% in both directions, with c relaxed, as in a film, with a defect at (0, 0, 0) of the non-polar parent's cell, in a supercell of 168 sites, changing the defect", "The 180° wall on (010), with the tetragonal pattern reversed and the polar layers in register, which is locally Pbca, moving so that the threefold oxygens pass through the cations' plane, into the next tetrahedron along c, in HfO₂, with Al in place of Hf, with a charge of −1, at (0, 0, 0) of the non-polar parent's cell, changing the biaxial strain"], "lab_check": "No measured wall energy, barrier or binding energy was found for HfO₂ or ZrO₂, so these values are unchecked. Of the first twelve 180° walls calculated in Hf₀.₅Zr₀.₅O₂, the main method's lowest is the one that is locally Pbca, which is the one that has been imaged (PMC8814215). That is a weak test, since earlier calculations agree. A preprint's line scans find more La at two of HfO₂'s walls than in the domains (arXiv:2603.15041), and our mark, set beforehand, was that La paired with a vacancy binds by over 0.05 eV at more than half of the walls. It does so at four of the six that were calculated, one of them by only 0.07 eV, and the other two give no binding, since the vacancy hops. That too is weak, as it tests only a sign, and our rule for telling a hop was settled after those runs.", "frame": "The wall lies in the xy plane, with the domain A above it and B below, and a step moves it upwards, so that B grows. From the non-polar parent, A's cations are shifted against its anions towards +x, and B's towards −x, and at a 90° wall both towards +z as well. A row is a line of atoms along x.", "meanings": "The binding energy is how far the lowest of the wall's places lies below the defect deep in the domain that it prefers. It's about zero or negative for a defect that repels the wall. The highest climb is the largest rise from any place to a later one as the wall passes, where steps beyond those calculated are taken to have the clean barrier.", "binding_energy_eV": {"r²SCAN+rVV10": 0.001, "r²SCAN": 0.001, "PBEsol": 0.001, "LDA": 0.001, "HSE06": 0.001}, "energy_deep_in_B_less_that_deep_in_A_eV": {"r²SCAN+rVV10": 0.0, "r²SCAN": 0.0, "PBEsol": 0.0, "LDA": 0.0, "HSE06": -0.001}, "clean_wall's_barrier_eV": {"r²SCAN+rVV10": 0.86, "r²SCAN": 0.898, "PBEsol": 0.836, "LDA": 0.855, "HSE06": 0.973}, "barrier_of_the_step_through_the_defect_upwards_and_downwards_eV": {"r²SCAN+rVV10": [0.928, 0.671], "r²SCAN": [0.952, 0.657], "PBEsol": [0.892, 0.658], "LDA": [0.884, 0.682], "HSE06": [0.981, 0.677]}, "highest_climb_to_pass_the_defect_upwards_and_downwards_eV": {"r²SCAN+rVV10": [1.155, 1.154], "r²SCAN": [1.24, 1.239], "PBEsol": [1.109, 1.108], "LDA": [1.084, 1.082], "HSE06": [1.331, 1.33]}, "agreement": "Every method puts the defect's binding energy to the wall within 0.02 of zero. The methods agree on the sign of the barrier of the step through the defect, as the mean of its two directions, less the clean wall's, and span 58% of the largest value. The methods agree on the sign of the highest climb to pass the defect, in the harder direction, less the clean wall's barrier, and span 36% of the largest value.", "as_the_wall_passes": {"states": ["defect deep in A", "wall 8.9 Å below the defect", "top of band 1", "wall 3.8 Å below the defect", "top of band 2", "wall 1.3 Å above the defect", "top of band 3", "wall 6.3 Å above the defect", "defect deep in B"], "energies_eV": {"r²SCAN+rVV10": [0.0, -0.001, 0.96, 0.018, 0.946, 0.275, 1.154, 0.022, 0.0], "r²SCAN": [0.0, -0.001, 1.006, 0.022, 0.974, 0.316, 1.239, 0.027, 0.0], "PBEsol": [0.0, -0.001, 0.928, 0.014, 0.906, 0.248, 1.108, 0.018, 0.0], "LDA": [0.0, -0.001, 0.941, 0.009, 0.893, 0.21, 1.082, 0.013, 0.0], "HSE06": [0.0, -0.001, 1.087, 0.024, 1.005, 0.328, 1.33, 0.027, -0.001]}}, "in_r²SCAN+rVV10": {"clean_wall_energy_mJ_per_m2": -17, "single_domain": {"lattice_Å": {"a": 5.284, "b": 5.068, "c": 5.013}, "tensile_stress_GPa": {"a": 4.7, "b": 4.8, "c": 0.0}, "change_of_polarisation_as_the_wall_passes_by_Berry_phases_µC_per_cm2": 138.1}, "deep_in_A": {"Al in place of Hf": {"distances_to_the_nearest_counter_ions_Å": [1.9, 1.93, 1.98, 2.0, 2.05, 2.12, 2.8, 3.29], "Bader_charge": 2.59}, "furthest_move_of_a_host_atom": "O, by 0.32 Å"}, "deep_in_B": {"Al in place of Hf": {"distances_to_the_nearest_counter_ions_Å": [1.89, 1.93, 1.98, 2.0, 2.05, 2.12, 2.8, 3.29], "Bader_charge": 2.59}, "furthest_move_of_a_host_atom": "O, by 0.32 Å"}, "at_the_lowest_of_the_wall's_places": {"Al in place of Hf": {"distances_to_the_nearest_counter_ions_Å": [1.9, 1.93, 1.98, 1.99, 2.06, 2.12, 2.81, 3.29], "Bader_charge": 2.59}, "furthest_move_of_a_host_atom": "O, by 0.32 Å"}}, "from_the_last_filled_level_to_the_first_empty_one_on_the_k-mesh_deep_in_A_deep_in_B_and_at_the_lowest_place_eV": {"about": "The charged sheet bends the bands across this cell, which can narrow these by 1 eV or more, and in a squat cell its images can widen them. So they're neither the crystal's gap nor a lone defect's level.", "r²SCAN+rVV10": [4.54, 4.54, 4.54], "HSE06": [5.62, 5.62, 5.62], "with_the_walls_and_no_defect": {"r²SCAN+rVV10": 5.08, "HSE06": 6.22}}, "structure_in_r²SCAN+rVV10": {"about": "The atoms within 3.9 Å of the defect at the lowest of the wall's places, in Å from it.", "atoms": ["Al 0.000 0.000 0.000", "O -1.626 0.367 -0.905", "O 0.801 -0.986 -1.447", "O -0.901 -1.427 1.037", "O 0.795 1.593 -0.899", "O 1.369 0.749 1.338", "O -1.072 1.128 1.439", "O 1.587 -1.932 1.274", "Hf -2.326 2.140 0.108", "O -1.728 -2.282 -1.627", "Hf -2.237 -0.500 2.395", "Hf 2.623 2.082 0.078", "Hf 0.198 2.469 2.439", "Hf -2.375 -0.468 -2.568", "O 3.414 0.384 -0.918", "Hf 0.124 2.505 -2.573", "Hf 2.646 -0.507 2.410", "Hf 2.574 -0.480 -2.521", "Hf 0.189 -2.804 2.428", "Hf 0.110 -2.744 -2.505", "O 0.911 -1.055 3.510", "O -1.678 3.035 -1.608", "O 0.874 -3.671 -0.886"]}, "run_times": ["r²SCAN+rVV10 relaxation of the unit cell in our DFT code, with starts or steps proposed by the learned potential PET-MAD, and its Berry phases, 2 runs (12 atoms): 72 to 73 s each on 8 vCPUs (AMD EPYC).", "r²SCAN+rVV10 relaxations and elastic bands of a clean wall in our DFT code, with starts or steps proposed by the learned potential PET-MAD and a rough term for long-range fields (84 atoms): 1,926 s on 16 vCPUs (AMD EPYC).", "r²SCAN+rVV10 single points in our DFT code, with a search for lower electronic states, 3 runs (84 to 168 atoms): 652 to 1,728 s each on 16 vCPUs (AMD EPYC, Intel Xeon).", "r²SCAN+rVV10 relaxations and elastic bands of the clean wall in the defect's cell, in our DFT code, with starts or steps proposed by the learned potential PET-MAD (168 atoms): 4,374 s on 16 vCPUs (Intel Xeon).", "r²SCAN+rVV10 relaxations of the defect with the wall at one place, in our DFT code, with starts or steps proposed by the learned potential PET-MAD, 6 runs (168 atoms): 247 to 664 s each on 16 vCPUs (AMD EPYC, Intel Xeon).", "r²SCAN+rVV10 relaxations in our DFT code, where the defect's forms at the wall's places differed, from each other's (168 atoms): 1,331 s on 16 vCPUs (AMD EPYC).", "a search by the learned potential PET-MAD for forms of the defect with one anion moved far, and r²SCAN+rVV10 relaxations in our DFT code of any low ones, 6 runs: 70 to 126 s each on 16 vCPUs (AMD EPYC, Intel Xeon).", "r²SCAN+rVV10 elastic bands of one step of the wall, in our DFT code, with starts or steps proposed by the learned potential PET-MAD, 3 runs (168 atoms): 1,185 to 2,672 s each on 16 vCPUs (AMD EPYC, Intel Xeon).", "r²SCAN relaxation of the unit cell in our DFT code, with starts or steps proposed by the learned potential PET-MAD, and its Berry phases, 2 runs (12 atoms): 61 to 86 s each on 8 vCPUs (AMD EPYC).", "r²SCAN single points in our DFT code, with a search for lower electronic states, 2 runs (168 atoms): 1,174 to 2,531 s each on 16 vCPUs (Intel Xeon).", "PBEsol relaxation of the unit cell in our DFT code, with starts or steps proposed by the learned potential PET-MAD, and its Berry phases, 2 runs (12 atoms): 63 to 69 s each on 8 vCPUs (AMD EPYC).", "PBEsol single points in our DFT code, with a search for lower electronic states, 2 runs (168 atoms): 257 to 378 s each on 16 vCPUs (AMD EPYC, Intel Xeon).", "LDA relaxation of the unit cell in our DFT code, with starts or steps proposed by the learned potential PET-MAD, and its Berry phases, 2 runs (12 atoms): 55 to 124 s each on 8 vCPUs (AMD EPYC).", "LDA single points in our DFT code, with a search for lower electronic states, 2 runs (168 atoms): 244 to 400 s each on 16 vCPUs (AMD EPYC).", "HSE06 relaxation of the unit cell in our DFT code, with starts or steps proposed by the learned potential PET-MAD, 2 runs (12 atoms): 63 to 126 s each on 8 vCPUs (AMD EPYC).", "HSE06 single points in our DFT code, with a search for lower electronic states, 2 runs (168 atoms): 9,903 to 14,428 s each on 16 vCPUs (Intel Xeon)."]}